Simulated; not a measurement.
{"formula": "CaAu2Sn3", "space_group": "C2/m", "property": "plasma frequency and Fermi velocity", "method": {"name": "r²SCAN", "program": "The DFT code and BoltzTraP2 26.3.1", "known_error": "In our tests on 28 metals, its plasma frequencies missed the measured ones by 13% in the median and were mostly too high, most of all in the magnets Fe and FeSn, at 1.7 and 2.6 times the measured."}, "notes": ["BoltzTraP2 interpolated the bands from 1403 irreducible k-points. The sums over the Fermi surface are at 300 K, without spin–orbit coupling. The plasma frequency is Drude's, unscreened. All electrons are taken to have one mean free path λ, which isn't calculated. Correlations that make electrons heavier are left out.", "The remaining notes are on the crystal's structure and ground state.", "r²SCAN puts grey tin, the reference for Sn, about 0.1 eV per atom too far below white tin, the metal (against the real difference in Mehl et al., arXiv:2010.07168). So a metal's formation energy can be about 0.1 eV too high for each Sn atom, as our fit to measured intermetallics also finds, with a wide scatter. That changes its energy above the hull only where elemental Sn is a competing phase."], "values": {"plasma_frequency_eV": 4.4, "rms_fermi_velocity_1e5_m_per_s": 6.97, "resistivity_times_mean_free_path_1e-16_ohm_m2": 18.8, "lowest_plasma_frequency_eV": 3.56, "highest_plasma_frequency_eV": 5.23, "resistivity_times_mean_free_path_along_best_axis_1e-16_ohm_m2": 13.7, "resistivity_times_mean_free_path_along_worst_axis_1e-16_ohm_m2": 27.0}, "structure": {"cell": {"a": 16.775, "b": 4.416, "c": 8.656, "beta": 113.9}, "sites": [["Ca", "4i", 0.1186, 0, 0.1252], ["Au", "4i", 0.2041, 0, 0.6615], ["Au", "4i", 0.4913, 0, 0.1544], ["Sn", "4i", 0.0374, 0, 0.6811], ["Sn", "4i", 0.3142, 0, 0.1375], ["Sn", "4i", 0.3407, 0, 0.5553]], "relaxed_in": "r²SCAN", "starting_structure": "a calculated one from the Alexandria database"}, "ground_state": {"method": "r²SCAN", "program": "dft", "energy_above_hull_meV_per_atom": 55, "magnetic_order": "none"}, "notes_on_the_results": {"notes": ["The plasma frequency is 5.23 eV along b, 4.26 at 8° from the normal to the bc plane and 3.56 at 8° from c, with a root mean square of 4.40. On their own k-mesh, these sums have 0.37 states per eV and atom at the Fermi level.", "The resistivity times λ is 13.7 × 10⁻¹⁶ Ω m² along b, 20.0 at 10° from the normal to the bc plane and 27.0 at 10° from c, with a harmonic mean of 18.8."]}, "run_times": {"this_property": ["r²SCAN single point with band energies, 8 runs (12 atoms, 200 k-points): from 19 s (bands at 86 k-points) to 43 s (bands at 701 k-points) on 16 vCPUs (AMD EPYC), summing to 4.0 min.", "BoltzTraP2, band interpolation and Boltzmann transport, 4 runs (12 atoms, 7 bands): from 6 s (86 irreducible k-points) to 11 s (1,403 irreducible k-points) on 4 vCPUs (AMD EPYC), summing to 30 s.", "Together these used 65 vCPU-minutes."]}}